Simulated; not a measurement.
{"formula": "CrI2", "space_group": "C2/m", "property": "dielectric response", "method": {"name": "r²SCAN+U+rVV10 (U = 1 eV on Cr) finite displacements for the vibrations and the Born charges, by forces and Berry phases, and HSE06 perturbation theory for the electronic permittivity, at 0 K, in its magnetic order", "program": "dft", "known_error": "In our tests of this method on magnetic insulators in which HSE06 gave a value, most of them with a U, the electronic permittivity was typically 5% from the measured one (12 crystals, whose mean errors reached 10%), and the static one typically 7% (15, many measured at room temperature, whose mean errors reached 21%), but no tested crystal was made of layers or chains."}, "notes": ["Perturbation theory here doesn't take r²SCAN with spin, so the electronic permittivity is HSE06's, on the same structure.", "The indices and the reflectance, at normal incidence, hold well below the gap and above the vibrations, and the polarisability is by Clausius and Mossotti's relation. A single permittivity is a mean over directions, and the single index and the reflectance follow from the mean electronic permittivity. The principal indices are listed lowest first, and the birefringence is their spread.", "Tensors have x along a and y in the plane of a and b, and a Born tensor is that of the atom at its site's listed position, with a row for each direction of the field.", "The listed frequencies are harmonic, at Γ and transverse, with each degenerate set given once. Stability away from Γ wasn't calculated.", "The values leave out spin–orbit coupling.", "The remaining notes are on the crystal's structure and ground state.", "In our tests on five chlorides and bromides, the gap in r²SCAN with a U was up to 1.5 eV too narrow.", "r²SCAN+U+rVV10 can choose the wrong magnetic order, or give one to a crystal that really has none."], "caution": "Some of these results are doubtful; see the notes after them.", "structure": {"cell": {"a": 7.546, "b": 3.946, "c": 7.519, "beta": 115.26}, "sites": [["Cr", "2a", 0, 0, 0], ["I", "4i", 0.2662, 0, 0.7567]], "relaxed_in": "r²SCAN+U+rVV10 (U = 1 eV on Cr)", "starting_structure": "a calculated one from the Materials Project"}, "values": {"static_permittivity": 6.89, "electronic_permittivity": 4.58, "ionic_permittivity": 2.31, "refractive_index": 2.14, "principal_refractive_indices": [1.993, 2.13, 2.288], "birefringence": 0.295, "reflectance_below_the_gap": 0.132, "electronic_polarisability_Å3_per_formula_unit": 13.2, "static_permittivity_tensor": [[9.6, 0, -0.77], [0, 6.6, 0], [-0.77, 0, 4.46]], "electronic_permittivity_tensor": [[4.48, 0, 0.17], [0, 5.24, 0], [0.17, 0, 4.03]], "born_charges_e": [{"site": "Cr", "mean": 1.71, "tensor": [[1.79, 0, 0], [0, 2.31, 0], [0.1, 0, 1.03]]}, {"site": "I", "mean": -0.85, "tensor": [[-0.89, 0, 0], [0, -1.15, 0], [-0.05, 0, -0.52]]}], "infrared_active_frequencies_cm-1": [77, 209, 234], "permittivity_that_each_adds": [1.75, 0.46, 0.1], "other_optical_frequencies_cm-1": [54, 91, 121], "highest_polar_longitudinal_frequency_cm-1": 243}, "ground_state": {"method": "r²SCAN+U+rVV10", "program": "dft", "energy_above_hull_meV_per_atom": 0, "magnetic_order": "antiferromagnetic"}, "notes_on_the_results": {"notes": ["Light that passes straight through the layers has indices of 2.116 and 2.288, which differ by 0.172.", "For a field straight across the layers the static permittivity is 4.46. Of the 2.31 that the ions add to the mean permittivity, 1.75 comes from the vibration at 77 cm⁻¹ (kinetic energy 83% Cr and 17% I) and 0.46 from that at 209 cm⁻¹ (83% Cr and 17% I). The polar vibrations' mean frequency, weighted by what each adds and taken over inverse squares, is 86 cm⁻¹.", "The lowest optical vibration's kinetic energy is 100% I, and the highest one's 83% Cr and 17% I.", "Where the gap without exact exchange is narrow or closed, as it is here, HSE06's electronic permittivity can be far off.", "The structure's symmetry forbids piezoelectricity.", "For comparison, the crystal was relaxed again and calculated wholly in PBEsol, with a U of 2.8 eV on Cr, without dispersion forces. Its volume there is 0.3% larger. Its gap on the k-mesh is then 1.06 eV. That gives a mean electronic permittivity of 5.40 and a static one of 7.65, with the lowest vibration at 50 cm⁻¹. That relaxation, and any run in PBEsol with phonons or Berry phases, count in this record's times, but not in its values.", "The remaining notes are on the crystal's structure and ground state.", "The lowest calculated mixture of competing phases rests on the fitted energy of Cr, with which that metal's compounds are usually off by 0.1 eV for each of its atoms, and seldom by over 0.3. Alloys and other metal-rich compounds of Cr are left out in r²SCAN+U+rVV10, and one of them might lower the mixture."]}, "run_times": {"this_property": ["r²SCAN+U+rVV10 finite-difference Γ-point phonons with their ground state (6 atoms, 108 k-points, spin-polarised): 36 s on 16 vCPUs (AMD EPYC).", "r²SCAN+U+rVV10 single point with Berry-phase polarisation, 7 runs (6 atoms, 500 k-points, spin-polarised): 20 to 59 s each on 16 vCPUs, summing to 4.8 min.", "HSE06 single point (6 atoms, 48 k-points, spin-polarised): 2.4 min on 16 vCPUs (Intel Xeon).", "HSE06 DFPT permittivity and Born charges with their ground state (6 atoms, 48 k-points, further k-points of its own for the field's response, spin-polarised): 6.4 min on 32 vCPUs (Intel Xeon).", "PBEsol+U single point, 4 runs (6 atoms, spin-polarised): from 5 s (24 k-points, light settings) to 9 s (48 k-points) on 4 vCPUs (Intel Xeon), summing to 27 s.", "PBEsol+U search for the lowest filling of the orbitals, 2 runs (6 atoms, spin-polarised, light settings): 4 s (15 k-points) and 10 s (12 k-points) on 4 vCPUs (Intel Xeon).", "PBEsol+U relaxation (6 atoms, 48 k-points, spin-polarised, 8 steps): 18 s on 4 vCPUs (Intel Xeon).", "PBEsol+U relaxation (6 atoms, 200 k-points, spin-polarised, 5 steps): 8 s on 16 vCPUs (AMD EPYC).", "PBEsol+U single point with band energies (6 atoms, 200 k-points, bands at 109 k-points, spin-polarised): 7 s on 16 vCPUs (AMD EPYC).", "PBEsol+U single point with band energies (6 atoms, 200 k-points, bands at 32 k-points, spin-polarised): 15 s on 4 vCPUs (Intel Xeon).", "PBEsol+U DFPT Γ-point phonons, permittivity and Born charges with their ground state (6 atoms, 108 k-points, further k-points of its own for the field's response, spin-polarised): 96 s on 16 vCPUs (Intel Xeon).", "Together these used 6.1 vCPU-hours."]}}